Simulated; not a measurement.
{"formula": "SrIrCu", "space_group": "Imma", "property": "optical response and colour of a metal", "method": {"name": "r²SCAN", "program": "dft", "known_error": "In our tests on 21 metals, its reflectance near 633 nm missed the measured one by 4 percentage points in the median, but by 19 to 28 in copper, TiN and AuAl₂, and in an earlier test by 38 in VN."}, "notes": ["The spectrum is that of independent particles, without local fields or spin–orbit coupling. The free electrons' damping isn't calculated, but taken as 0.1 eV. The transitions between bands are smeared by 0.1 eV, and their lifetimes, which would smooth peaks and dips, are left out.", "A reflectance is a flat surface's at normal incidence, and the colour is that of its mirror reflection in daylight. They and ε are means over polarisations. The film is free-standing and has that mean ε, and the sunlight is AM1.5G. The sphere is far smaller than the wavelength, and a value for a range is a mean over photon energy.", "r²SCAN puts the filled d bands of Cu too high, so any transitions from them begin too low, in a true metal by some tenths of an eV. These are the figures of the magnetic order that is given, and can change much with that order. The plasma energy and colour can be far off if the moments are false.", "The lowest plasmon is taken as the first energy at which ε₁ rises through zero with an ε₂ under 2, or under 5 if that zero is sharp. The strongest peak of energy loss can lie far higher. Over 8 eV ε₁ often grazes zero, so the plasmon can be many eV wide, and another zero could have counted. Its energy hasn't been tested against measurement.", "The remaining notes are on the crystal's structure and ground state.", "The magnetic orders were compared without spin–orbit coupling, which is strong on Ir, and can change which is lowest."], "caution": "The crystal's structure or ground state is in some doubt; see the notes after the results.", "values": {"unscreened_plasma_energy_of_free_electrons_eV": 3.86, "least_unscreened_plasma_energy_over_polarisations_eV": 2.82, "polarisation_of_plasmon_and_onset": "along a", "lowest_plasmon_eV": 12.14, "interband_onset_eV": null, "reflectance_percent": {"450 nm": 54, "550 nm": 56, "633 nm": 59, "650 nm": 59}, "permittivity_at_633_nm": {"ε1": -1.8, "ε2": 21}, "interband_ε2": {"0.5 eV": 37, "0.75 eV": 29, "1 eV": 29, "1.25 eV": 23, "1.5 eV": 24, "2 eV": 20, "3 eV": 11, "5 eV": 6.3}, "plasmonic_quality_−ε1/ε2_at_633_nm": 0.09, "colour_CIELAB": {"L*": 80, "a*": 1, "b*": 3, "C*": 3}, "sunlight_absorbed_by_an_opaque_piece_percent": 43, "daylight_through_a_10_nm_film_percent": 25, "width_of_hyperbolic_range_eV": 0.0, "absorption_of_a_small_sphere_in_water_um2_per_um3": {"400 to 700 nm": 18, "700 to 1350 nm": 4.4}, "mean_interband_ε2_from_800_to_2500_nm": 28}, "structure": {"cell": {"a": 5.354, "b": 5.456, "c": 7.651}, "sites": [["Sr", "4e", 0, 0.25, 0.6193], ["Ir", "4c", 0.25, 0.25, 0.25], ["Cu", "4a", 0, 0, 0]], "relaxed_in": "r²SCAN", "starting_structure": "a calculated one from the Alexandria database"}, "ground_state": {"method": "r²SCAN", "program": "dft", "energy_above_hull_meV_per_atom": 54, "magnetic_order": "ferromagnetic"}, "notes_on_the_results": {"notes": ["The free electrons' plasma energy is 3.86 eV (5.2 along a, 2.8 along b and 3.0 along c). The plasmon is given for light polarised along a, where the crystal conducts best. That polarisation's ε₁ first rises through zero at 7.53 eV, but with an ε₂ of 2.8 that is too damped to count as a plasmon. With such a loss a zero counts only if its width is under a fifth of its energy, and this one's width is 3.34 eV. The lowest zero that is sharp, or has little loss, is the plasmon at 12.14 eV.", "For light polarised along a, the ε₂ of the transitions between bands is already over 1 at 0.3 eV, the lowest energy that is looked at, so no onset is given. A clear window, in which it stays under 1 just above the plasmon, is looked for only where the plasmon lies under 5 eV.", "At 633 nm, by axis, ε is −12 + 15i along a, 4.8 + 20i along b and 1.5 + 28i along c. Depending on the polarisation, it reflects 68% along a, 50% along b and 58% along c, a contrast of 17 points by the unrounded values.", "The absorption of a small sphere of it in water has no strong, clear peak between 0.5 and 5 eV, but rises to 75 μm² per μm³ by 5 eV. The sphere's plasmon needs ε₁ near −3.5 and a small ε₂.", "From 0.55 eV to 2.89 eV, ε₁ is negative for one polarisation and positive for another, and that is the widest of several such stretches. But to count as hyperbolic it has to be larger in size than ε₂ in both, and no such range is 0.05 eV wide. Within that stretch it comes nearest at 0.78 eV, where ε is −41 + 52i along a, 9.0 + 20i along b and 18 + 23i along c.", "The remaining notes are on the crystal's structure and ground state.", "DFT often gives a metal weak moments that the real one lacks, so this one's may not be real."]}, "run_times": {"this_property": ["r²SCAN single point with independent-particle optics (6 atoms, 10×10×10 k-mesh, 101 bands, k·p interpolation between the k-points, spin-polarised): 63 s on 16 vCPUs (AMD EPYC)."]}}